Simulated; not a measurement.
{"formula": "Ni4BiSb12", "space_group": "Im-3", "property": "plasma frequency and Fermi velocity", "method": {"name": "r²SCAN", "program": "The DFT code and BoltzTraP2 26.3.1", "known_error": "In our tests on 28 metals, its plasma frequencies missed the measured ones by 13% in the median and were mostly too high, most of all in the magnets Fe and FeSn, at 1.7 and 2.6 times the measured."}, "notes": ["BoltzTraP2 interpolated the bands from 533 irreducible k-points. The sums over the Fermi surface are at 300 K, without spin–orbit coupling. The plasma frequency is Drude's, unscreened. All electrons are taken to have one mean free path λ, which isn't calculated. Correlations that make electrons heavier are left out."], "values": {"plasma_frequency_eV": 4.01, "rms_fermi_velocity_1e5_m_per_s": 5.01, "resistivity_times_mean_free_path_1e-16_ohm_m2": 16.5}, "structure": {"cell": {"a": 9.26}, "sites": [["Ni", "8c", 0.25, 0.25, 0.25], ["Bi", "2a", 0, 0, 0], ["Sb", "24g", 0, 0.1574, 0.3345]], "relaxed_in": "r²SCAN", "starting_structure": "a calculated one from the Alexandria database"}, "ground_state": {"method": "r²SCAN", "program": "dft", "energy_above_hull_meV_per_atom": 81, "magnetic_order": "none"}, "notes_on_the_results": {"notes": ["On their own k-mesh, these sums have 0.57 states per eV and atom at the Fermi level."]}, "run_times": {"this_property": ["r²SCAN single point with band energies (17 atoms, 5×5×5 k-mesh, bands at 18 k-points): 35 s on 4 vCPUs (Intel Xeon).", "r²SCAN single point with band energies, 8 runs (17 atoms, 5×5×5 k-mesh): from 16 s (bands at 35 k-points) to 69 s (bands at 533 k-points) on 16 vCPUs, summing to 5.7 min.", "BoltzTraP2, band interpolation and Boltzmann transport, 5 runs (17 atoms, 9 bands): from 3 s (18 irreducible k-points) to 7 s (533 irreducible k-points) on 4 vCPUs (AMD EPYC), summing to 21 s.", "Together these used 95 vCPU-minutes."]}}